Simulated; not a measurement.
{"formula": "SrVRuAs2", "space_group": "I-4m2", "property": "altermagnetism and spin splitting", "method": {"name": "r²SCAN", "program": "dft", "known_error": "Its classing of a given order agreed with a second analysis for all 137 antiferromagnets in our tests, so it is as sure as the calculated order and structure."}, "notes": ["In the calculated order, spins are opposed in half of the V–V pairs at 3.96 Å and in all at 5.60 Å. The real crystal's pattern can be another.", "The remaining notes are on the crystal's structure and ground state.", "r²SCAN can give a metal moments that are too large, or that the real one lacks, and can choose the wrong order."], "caution": "The crystal's structure or ground state is in some doubt; see the notes after the results.", "structure": {"cell": {"a": 3.957, "c": 12.962}, "sites": [["Sr", "2a", 0, 0, 0], ["V", "2c", 0, 0.5, 0.25], ["Ru", "2d", 0, 0.5, 0.75], ["As", "4e", 0, 0, 0.365]], "relaxed_in": "r²SCAN", "starting_structure": "a calculated one from the Alexandria database"}, "values": {"is_altermagnet": false, "largest_spin_moment_within_a_sphere_μB": 1.36}, "ground_state": {"method": "r²SCAN", "program": "dft", "energy_above_hull_meV_per_atom": 57, "magnetic_order": "antiferromagnetic"}, "notes_on_the_results": {"notes": ["It isn't an altermagnet, since a translation takes one spin's atoms to the other's, which makes the two spins' bands the same at every k-point. None of the orders that were searched is one.", "The remaining notes are on the crystal's structure and ground state.", "In its magnetic order, a distortion strains the crystal by up to 0.8%, which is averaged out in the structure that is given."]}}